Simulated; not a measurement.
{"formula": "YMg2Pd4Al", "space_group": "R-3m", "property": "relaxed structure and formation energy", "method": {"name": "r²SCAN", "program": "dft", "known_error": "On alloys and other crystals with few anions or none in our tests, it missed measured formation enthalpies by 0.05 eV per atom and volumes by 1.5% on average. Its competing phases and elements may have used any of our builds. Put on one zero, their energies agreed within 0.13 meV per atom in nine of ten, but about one magnetic run in fifty ended in another state."}, "notes": ["A learned potential took the relaxation's first steps, and DFT finished it. No distortion of lower symmetry was looked for, except any that an order of spins or orbitals brings, so the crystal may be unstable against one.", "The hull is built from a list of measured and predicted phases of these elements, in the same method. Most of those were relaxed by a learned potential and then loosely by DFT, which in a few left the potential's cell as it was.", "In our tests the cohesive energies of 22 transition metals missed by 0.4 eV per atom on average, and a compound carries its elements' errors in proportion.", "The states at the Fermi level are averaged over about 0.1 eV.", "A label such as Pd1 counts that element's sites, in the structure's order.", "The formation energy is relative to hcp Y (ferromagnetic in r²SCAN, unlike the real metal; the moments lower that metal by about 40 meV per Y atom), hcp Mg, fcc Pd (ferromagnetic in r²SCAN, unlike the real metal; the moments lower that metal by about 10 meV per Pd atom) and fcc Al.", "Our list of phases has no other structure of this formula, so none was compared."], "values": {"formation_energy_eV_per_atom": -0.793, "energy_above_hull_meV_per_atom": 47, "cohesive_energy_eV_per_atom": 4.23, "band_gap_eV": 0.0, "states_at_fermi_level_per_eV_per_atom": 0.37, "unenhanced_sommerfeld_coefficient_mJ_per_K2_per_mol_of_atoms": 0.86, "density_g_per_cm3": 7.24, "volume_Å3_per_atom": 16.92, "magnetic_order": "none", "dimensions_of_bonding": 3, "is_polar": false, "nearest_neighbours_Å": {"Pd–Al": 2.52, "Mg–Pd": 2.64, "Y–Pd": 2.91}, "neighbours": {"Y": "8 Pd (6 at 2.91 and 2 at 2.95 Å) and 6 Mg at 3.30 Å", "Mg": "8 Pd (7 at 2.64 to 2.79 and 1 at 3.28 Å), 3 Al at 3.17 Å and 3 Y at 3.30 Å", "Pd1": "4 Mg (1 at 2.64 and 3 at 2.79 Å), 3 Al at 2.75 Å, 1 Y at 2.95 Å and 6 Pd (3 at 3.11 and 3 at 3.12 Å)", "Pd2": "1 Al at 2.52 Å, 4 Mg (3 at 2.72 and 1 at 3.28 Å), 3 Y at 2.91 Å and 3 Pd at 3.11 Å", "Al": "8 Pd (2 at 2.52 and 6 at 2.75 Å) [cube]"}, "lowest_mixture_of_other_formulas": [{"formula": "MgPd", "space_group": "Pm-3m", "share_of_atoms": 0.5, "formation_energy_eV_per_atom": -0.717, "structure_is_from": "the Materials Project"}, {"formula": "YPd2Al", "space_group": "P6_3/mmc", "share_of_atoms": 0.5, "formation_energy_eV_per_atom": -0.962, "structure_is_from": "the Materials Project"}], "energy_above_that_mixture_meV_per_atom": 47}, "structure": {"cell": {"a": 4.537, "c": 22.771}, "sites": [["Y", "3a", 0, 0, 0], ["Mg", "6c", 0, 0, 0.2454], ["Pd", "6c", 0, 0, 0.1296], ["Pd", "6c", 0, 0, 0.3894], ["Al", "3b", 0, 0, 0.5]], "relaxed_in": "r²SCAN", "before_relaxation": {"source": "a calculated one from the Alexandria database", "space_group": "R-3m", "cell": {"a": 4.573, "c": 22.903}, "sites": [["Y", "3a", 0, 0, 0], ["Mg", "6c", 0, 0, 0.2462], ["Pd", "6c", 0, 0, 0.1296], ["Pd", "6c", 0, 0, 0.3892], ["Al", "3b", 0, 0, 0.5]]}}, "notes_on_the_results": {"notes": ["No lower state came from starting with parallel spins."]}, "run_times": {"relaxation_and_ground_state": ["The learned potential PET-MAD, first guess at the structure, which DFT may not use (8 atoms): 12 s on 4 vCPUs (AMD EPYC).", "r²SCAN single point, 5 runs (8 atoms): from 11 s (64 k-points, spin-polarised) to 22 s (864 k-points) on 4 vCPUs (Intel Xeon), summing to 77 s.", "r²SCAN relaxation (8 atoms, 256 k-points, 6 steps): 23 s on 4 vCPUs (Intel Xeon).", "r²SCAN relaxation (8 atoms, 864 k-points, 4 steps): 18 s on 16 vCPUs (Intel Xeon).", "r²SCAN single point with band energies (8 atoms, 392 k-points, bands at 180 k-points): 14 s on 16 vCPUs (Intel Xeon).", "Together these used 16 vCPU-minutes."]}}